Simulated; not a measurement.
{"title": "O₃ breaking its O–O bond, on a free monolayer of MoS₂, with one top S in 16 missing", "sort": "an etchant's dissociation", "process": "chemical etching, by neutral molecules or atoms in a vacuum, with no ions, light or solvent", "equation": "the surface + O₃(g) → O (on 3 Mo) + O₂ (near the surface, with no covalent bond to it)", "notation": "A star marks an atom that is bound to the rest of the solid, a dot a dangling bond, and (g) one molecule or atom in the gas.", "surface": "a free monolayer of MoS₂, with one top S in 16 missing.", "molecules": ["O₃, ozone"], "series": [{"series": "A molecule breaks one of its bonds on a bare surface (the surface: a free monolayer of MoS₂, with one top S in 16 missing)", "what_changes": "the etchant", "here": "O₃"}, {"series": "A molecule breaks one of its bonds on a bare surface (the etchant: O₃)", "what_changes": "the surface and its site", "here": "a free monolayer of MoS₂, with one top S in 16 missing"}], "method": {"slab": "The sheet has the bulk crystal's lattice, and one atom is held so that it can't drift. For this record DFT relaxed all but the 1 held atoms of the slab's 47 (Mo₁₆S₃₁), in a periodic cell of 12.69 by 12.69 Å at 120° (1.40 nm²) that is 20 Å high.", "dft": "Plane-wave PAW DFT, with a cutoff of 540 eV (around which the plane waves fade out), a 2×2 mesh of k-points shifted from Γ by 0.5 and 0.5 of a step, Gaussian smearing of 0.01 eV and a dipole correction. Each gas is one molecule in a box, at the same cutoff. Structures were converged on r²SCAN+rVV10's own forces, to 0.03 eV/Å unless a doubt says otherwise, by our optimiser, in which a learned potential only chooses the next point. Each energy is then a single point with a search for lower electronic states, magnetic ones included. The values in HSE06-D3(BJ), rev-vdW-DF2, RPBE and ωB97M-V are such single points on r²SCAN+rVV10's structures, and not those methods' own minima or saddles. RPBE has no dispersion term, so can put a state that dispersion binds, as it does a large adsorbed molecule, far too high.", "search": "Paths were searched with the potential PET-MAD (PET-MAD-S 1.6, learned from r²SCAN without spin), with D3(BJ) added. From 8 choices of reacting atoms it relaxed 80 poses with the bonds half made, tried to climb from 16 of them to saddles, and drove the bonds from 10 other starts, and found 10 paths, repeats included. The choices were of these sorts: with only O drawn to Mo; with O drawn to Mo and O to S; with O drawn to Mo and O to Mo. One of the lowest paths was then tried in DFT. A lower path, or another reaction altogether, may exist. Any barrier between the gas and the path's start wasn't searched for in DFT. Beside those counts, a second search from 40 new starts, with another learned potential, offered DFT no further path. The lowest product was sought from poses of the whole gas, and then by 649 relaxations in another learned potential, with the fragments set down at random sites or as in like cases' products. DFT relaxed 4 of the forms that those searches gave. The times that are listed leave out those searches' runs on the potentials.", "zero_point_terms": "They are harmonic, from the vibrations of 13 atoms at and around the reacting bonds, with all the others held."}, "known_errors": ["This sort of step hasn't been checked against measurements. Where 17 saddles from the same search were set against experiments, mostly for small molecules on silicon and metals, r²SCAN+rVV10's energy from the gas was off by 0.38 eV on average (70% of their mean size), and too low in 16.", "In a random 44 steps with a whole barrier, a harder search from another seed moved that by a mean 0.04 eV (3%), and lowered no highest saddle by over 0.05 eV, but in two it found only a barrier 0.3 or 0.5 eV (5 or 48%) higher. Of eight with a partial or stray path, it lowered one by 1.05 eV (75% of those barriers' mean). Of 11 with no barrier, it gave a saddle in one. ", "Energies are electronic ones, extrapolated to no smearing, with no zero-point, thermal or entropy terms and no spin–orbit coupling. They hold for this slab and coverage, and the slab's size wasn't varied for this case."], "doubts": ["Some of these results are doubtful; see the notes after them."], "reacting_bonds": {"mechanism_searched": "One O–O bond parts. The halves were drawn towards open atoms of the surface, but are free to end anywhere, or to part further.", "site_and_mechanism": "with O drawn to Mo and O to Mo", "bonds_to_break": ["O48–O49"], "pairs_that_the_search_drew_together": ["Mo20–O48", "Mo31–O49"]}, "outcome": "No barrier was found along this path. DFT followed it downhill to the reacted state. It starts 0.32 eV below the reactants apart, with the gas's nearest atom 3.4 Å from one of the surface's.", "values": [{"quantity": "barrier from the path's start to its end", "definition": "No saddle was found, in r²SCAN+rVV10. The other methods didn't test that.", "eV": {"r²SCAN+rVV10": 0.0}}, {"quantity": "reaction energy", "definition": "The energy of the path's end less that of the reactants apart. It's negative where the step releases energy. The product is the minimum in which this path ends, and may not be the lowest.", "eV": {"r²SCAN+rVV10": -6.29, "HSE06-D3(BJ)": -6.18, "rev-vdW-DF2": -5.66, "RPBE": -4.94, "ωB97M-V": -6.53}, "agreement": "The slab's 4 methods with dispersion agree on the sign, and span 0.87 eV, or 14% of r²SCAN+rVV10's value. RPBE, without dispersion, has the same sign as r²SCAN+rVV10.", "zero_point_term_to_add_eV": {"r²SCAN+rVV10": 0.04}}], "notes": ["A separate search over sites and conformers found no product of this equation alone that lies more than 0.05 eV below this path's."], "states": {"about": "All of these are r²SCAN+rVV10's, unless a key names another method. An atom's number is its place in the cell, and a bonded neighbour is any atom within about 1.3 times the sum of the covalent radii, which at a saddle can be a mere contact. Energies count from the surface before the step, with any arriving gas far away. Stiff vibrations are the harmonic ones above 1300 cm⁻¹, of the atoms around the reacting bonds alone. Atoms' moments are Hirshfeld's. A slab's gap and edges are those of the whole thin slab at its k-points, surface states and underside included, so they aren't the material's own. Those points omit Γ, so they can overstate even the slab's gap, and serve only to compare states. Where a molecule has no bound empty level, its LUMO is a state of its box. The dipole is the whole cell's, and is positive where its positive end is on top.", "in_order": [{"state": "the surface before the step", "is": "a minimum", "bonded_neighbours_Å": {"Mo20": "S16 2.37, S1 2.39, S4 2.39, S33 2.39, S36 2.39", "Mo31": "S16 2.37, S15 2.39, S11 2.39, S47 2.39, S43 2.39"}, "bader_charges_e": {"Mo20": 1.16, "Mo31": 1.16}, "gap_eV": {"r²SCAN+rVV10": 1.22, "HSE06-D3(BJ)": 1.68}, "band_edges_from_the_vacuum_eV": {"r²SCAN+rVV10": {"highest_filled": -6.06, "lowest_empty": -4.84}, "HSE06-D3(BJ)": {"highest_filled": -6.29, "lowest_empty": -4.61}}, "dipole_e_Å": 0.0}, {"state": "the arriving gas", "is": "a molecule of O₃", "lengths_Å": {"O48–O49": 1.27}, "bonded_neighbours_Å": {"O48": "O49 1.27", "O49": "O50 1.27, O48 1.27"}, "bader_charges_e": {"O48": -0.1, "O49": 0.21}, "moments_muB": {"molecule": 0.0, "O48": -0.34, "O50": 0.34}, "homo_lumo_gap_eV": {"r²SCAN+rVV10": 2.37, "HSE06-D3(BJ)": 4.42}}, {"state": "the path's start", "is": "no minimum, but the point from which DFT's free relaxation began, as the potential's search placed it", "energy_eV": -0.32, "lengths_Å": {"O48–O49": 1.28, "Mo20–O48": 3.86, "Mo31–O49": 4.51}}, {"state": "the path's end", "is": "a minimum", "energy_eV": -6.29, "lengths_Å": {"O48–O49": 2.97, "Mo20–O48": 2.06, "Mo31–O49": 4.51}, "stiff_vibrations_per_cm": [1619], "bonded_neighbours_Å": {"Mo20": "O48 2.06, S4 2.40, S1 2.40, S16 2.41, S36 2.41, S33 2.41", "Mo31": "O48 2.06, S11 2.40, S15 2.40, S16 2.41, S47 2.41, S43 2.41", "O48": "Mo20 2.06, Mo32 2.06, Mo31 2.06", "O49": "O50 1.21"}, "bader_charges_e": {"Mo20": 1.46, "Mo31": 1.46, "O48": -1.05, "O49": -0.01, "sum over the atoms from the gas": -1.06}, "moments_muB": {"cell": 2.0, "O49": 0.99, "O50": 0.99}, "gap_eV": {"r²SCAN+rVV10": 1.69, "HSE06-D3(BJ)": 2.13}, "dipole_e_Å": -0.04, "other_bonds_since_the_reactants": "Mo31–O48 and Mo32–O48 formed"}]}, "structures": {"about": "Positions in Å of the reacting groups and the atoms that hold them, with the vacuum along +z. The minima and saddles are r²SCAN+rVV10's. The slab is periodic in its plane, so two bonded atoms may be printed a cell apart.", "the path's start": "S1 -4.76 11.91 6.05; S4 -3.19 9.20 6.08; S11 -7.92 6.43 6.09; S15 -4.80 6.43 6.09; S16 -6.36 9.18 6.05; Mo20 -4.82 10.08 7.60; Mo31 -6.36 7.40 7.61; Mo32 -7.90 10.07 7.61; S33 -4.82 11.86 9.18; S36 -3.27 9.18 9.19; S43 -7.91 6.51 9.20; S47 -4.81 6.51 9.20; O48 -6.35 9.49 11.09; O49 -6.68 8.60 11.95; O50 -5.76 7.85 12.38", "the path's end": "S1 -4.76 11.91 6.05; S4 -3.19 9.18 6.05; S11 -7.93 6.41 6.05; S15 -4.78 6.41 6.05; S16 -6.36 9.17 5.90; Mo20 -4.84 10.05 7.56; Mo31 -6.36 7.41 7.56; Mo32 -7.88 10.05 7.56; S33 -4.80 11.85 9.16; S36 -3.25 9.17 9.16; S43 -7.91 6.48 9.16; S47 -4.81 6.47 9.16; O48 -6.36 9.17 8.62; O49 -6.86 9.47 11.54; O50 -5.90 8.74 11.53"}, "notes_on_the_results": {"doubts": ["The total spin changes between the path's start and the path's end. The crossing between the spin states wasn't calculated, and may lie higher or slow the step."]}, "run_times": ["search for the step's paths with the learned potential PET-MAD and D3(BJ) (50 atoms): 496 s on 16 vCPUs (AMD EPYC).", "starts for a second search with the learned potential PET-MAD and D3(BJ) (50 atoms): 91 s on 8 vCPUs (Intel Xeon).", "searches for saddles and their ends with a learned potential, and not DFT (50 atoms): 58 s on one shared H100.", "r²SCAN+rVV10 relaxation, with the learned potential PET-MAD choosing the steps, 6 runs (47 to 50 atoms): 64 to 452 s each on 16 vCPUs (AMD EPYC, AMD EPYC 9755, Intel Xeon, Intel Xeon 6975P-C).", "r²SCAN+rVV10 single point, with a search for lower electronic states, 8 runs (47 to 50 atoms): 243 to 488 s each on 16 vCPUs (AMD EPYC, AMD EPYC 9755, Intel Xeon, Intel Xeon 6975P-C, Intel Xeon Platinum 8488C).", "r²SCAN+rVV10 relaxation of a molecule in the DFT code, with the learned potential PET-MAD choosing the steps, 2 runs (3 atoms): 35 to 133 s each on 8 vCPUs (AMD EPYC).", "r²SCAN+rVV10 single point of a molecule in the DFT code, with a search for lower electronic states, 2 runs (3 atoms): 69 to 90 s each on 8 vCPUs (AMD EPYC).", "r²SCAN+rVV10 search for saddles and their ends in the DFT code, with the learned potential PET-MAD choosing the steps (50 atoms): 1,053 s on 16 vCPUs (AMD EPYC).", "rev-vdW-DF2 single point of a molecule in the DFT code, with a search for lower electronic states (3 atoms): 36 s on 8 vCPUs (AMD EPYC).", "RPBE single point of a molecule in the DFT code, with a search for lower electronic states (3 atoms): 18 s on 8 vCPUs (AMD EPYC).", "HSE06-D3(BJ) single point of a molecule in the DFT code, with a search for lower electronic states (3 atoms): 30 s on 8 vCPUs (AMD EPYC).", "ωB97M-V single point of a molecule in the DFT code, with a search for lower electronic states (3 atoms): 55 s on 8 vCPUs (AMD EPYC).", "rev-vdW-DF2 single point, with a search for lower electronic states, 2 runs (47 to 50 atoms): 139 to 192 s each on 16 vCPUs (AMD EPYC, Intel Xeon).", "RPBE single point, with a search for lower electronic states, 2 runs (47 to 50 atoms): 150 to 307 s each on 16 vCPUs (AMD EPYC, Intel Xeon).", "HSE06-D3(BJ) single point, with a search for lower electronic states, 2 runs (47 to 50 atoms): 15 to 20 s each on one H100.", "ωB97M-V single point, with a search for lower electronic states, 2 runs (47 to 50 atoms): 43 to 70 s each on one H100.", "r²SCAN+rVV10 force constants by finite differences in the DFT code, 2 runs (47 to 50 atoms): 642 to 2,427 s each on 16 vCPUs (Intel Xeon).", "r²SCAN+rVV10 force constants by finite differences in the DFT code (3 atoms): 182 s on 8 vCPUs (AMD EPYC)."]}